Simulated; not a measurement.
{"formula": "Y3PdAl3Ge2", "space_group": "P-62m", "property": "Bader charges", "method": {"name": "r²SCAN, with Bader's analysis of the density", "program": "our DFT code", "known_error": "In our tests on over 100 crystals, our DFT code's and VASP's mean charges of an element differed by 0.01 e in the median, and by about 0.3 e at most, in perchlorates, where our DFT code's match a calculation with all the electrons."}, "notes": ["A Bader charge is not an oxidation state: in a salt it's usually smaller, and in an alloy it also counts how the atoms share the space.", "Our own script averages the atoms' charges, and gives any maximum of the density on a bond between two like atoms of a non-metal or metalloid to those atoms.", "Electrons between the atoms, as in an electride, count as an atom's unless the density has a maximum there."], "structure": {"cell": {"a": 6.967, "c": 4.248}, "sites": [["Y", "3f", 0.4146, 0, 0], ["Pd", "1a", 0, 0, 0], ["Al", "3g", 0.7683, 0, 0.5], ["Ge", "2d", "1/3", "2/3", 0.5]], "relaxed_in": "r²SCAN", "starting_structure": "a calculated one from the Open Quantum Materials Database"}, "values": {"mean_charges_e": {"Y": 1.58, "Pd": -2.88, "Al": 0.86, "Ge": -2.22}, "mean_basin_volumes_Å3": {"Y": 15.8, "Pd": 30.2, "Al": 13.6, "Ge": 30.0}}, "ground_state": {"method": "r²SCAN", "program": "our DFT code", "energy_above_hull_meV_per_atom": 0, "magnetic_order": "none"}, "run_times": {"this_property": ["Our DFT code, r²SCAN single point with Bader charges (9 atoms, 588 k-points): 38 s on 4 vCPUs (AMD EPYC)."]}}